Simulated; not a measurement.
{"formula": "SrCa2SnTe4", "space_group": "P2/m", "property": "infrared spectrum", "method": {"name": "r²SCAN+rVV10, from the harmonic vibrations at Γ and the Born charges, with the response to a field in r²SCAN", "program": "dft", "known_error": "In our tests of r²SCAN on 200 measured infrared and Raman lines of 41 crystals, half of the frequencies were within 1.6% and nine in ten within 7%, soft ones worst, but no intensity was compared with a measurement."}, "notes": ["By symmetry, the optical modes are 4Ag + 2Bg, seen in Raman spectra alone; and 5Au + 10Bu, seen in infrared spectra alone.", "Only a few kinds of bond are examined in naming a mode's motion, so it may also stretch others.", "The lines are at their harmonic, transverse frequencies. Stability away from Γ wasn't calculated. Intensities are areas, averaged over directions and for a mole of the formula as it's written. A relative one has the largest as 100, and is null where symmetry forbids the line. Brackets give the direction of the field that is absorbed. Only the main shares of the kinetic energy are given.", "The values leave out spin–orbit coupling.", "The remaining notes are on the crystal's structure and ground state.", "The gap in r²SCAN+rVV10 is typically 20 to 30% too narrow, by our tests."], "structure": {"cell": {"a": 7.885, "b": 4.548, "c": 7.912, "beta": 109.41}, "sites": [["Sr", "1a", 0, 0, 0], ["Ca", "1f", 0, 0.5, 0.5], ["Ca", "1g", 0.5, 0, 0.5], ["Sn", "1e", 0.5, 0.5, 0], ["Te", "2m", 0.2536, 0, 0.7444], ["Te", "2n", 0.2584, 0.5, 0.2593]], "relaxed_in": "r²SCAN+rVV10", "starting_structure": "a calculated one from the Alexandria database"}, "values": {"infrared_active_lines": 15, "strongest_line_cm-1": 151, "its_intensity_km_per_mol": 352, "total_intensity_km_per_mol": 2331, "highest_polar_longitudinal_frequency_cm-1": 217, "lines": [{"frequency_cm-1": 43, "symmetry": "Au (∥ b)", "relative_intensity": 25, "raman_active": false, "kinetic_energy": "Sn 63%, Te 25%"}, {"frequency_cm-1": 47, "symmetry": "Bu (⊥ b)", "relative_intensity": 0, "raman_active": false, "kinetic_energy": "Te 61%, Sn 17%"}, {"frequency_cm-1": 54, "symmetry": "Au (∥ b)", "relative_intensity": 54, "raman_active": false, "kinetic_energy": "Te 67%, Sn 22%"}, {"frequency_cm-1": 64, "symmetry": "Bu (⊥ b)", "relative_intensity": 32, "raman_active": false, "kinetic_energy": "Sn 67%, Te 18%"}, {"frequency_cm-1": 75, "symmetry": "Bu (⊥ b)", "relative_intensity": 44, "raman_active": false, "kinetic_energy": "Te 72%"}, {"frequency_cm-1": 86, "symmetry": "Bu (⊥ b)", "relative_intensity": 73, "raman_active": false, "kinetic_energy": "Sn 52%, Te 36%"}, {"frequency_cm-1": 87, "symmetry": "Ag", "relative_intensity": null, "raman_active": true, "kinetic_energy": "Te 100%"}, {"frequency_cm-1": 89, "symmetry": "Bg", "relative_intensity": null, "raman_active": true, "kinetic_energy": "Te 100%"}, {"frequency_cm-1": 95, "symmetry": "Bg", "relative_intensity": null, "raman_active": true, "kinetic_energy": "Te 100%"}, {"frequency_cm-1": 97, "symmetry": "Ag", "relative_intensity": null, "raman_active": true, "kinetic_energy": "Te 100%"}, {"frequency_cm-1": 106, "symmetry": "Ag", "relative_intensity": null, "raman_active": true, "kinetic_energy": "Te 100%"}, {"frequency_cm-1": 116, "symmetry": "Ag", "relative_intensity": null, "raman_active": true, "kinetic_energy": "Te 100%"}, {"frequency_cm-1": 117, "symmetry": "Au (∥ b)", "relative_intensity": 10, "raman_active": false, "kinetic_energy": "Sr 72%", "motion": "stretches Sr–Te"}, {"frequency_cm-1": 126, "symmetry": "Bu (⊥ b)", "relative_intensity": 58, "raman_active": false, "kinetic_energy": "Sr 50%, Ca 28%, Te 21%", "motion": "stretches Sr–Te"}, {"frequency_cm-1": 132, "symmetry": "Bu (⊥ b)", "relative_intensity": 28, "raman_active": false, "kinetic_energy": "Sr 47%, Ca 30%, Te 22%", "motion": "stretches Sr–Te and Ca–Te"}, {"frequency_cm-1": 143, "symmetry": "Au (∥ b)", "relative_intensity": 74, "raman_active": false, "kinetic_energy": "Ca 89%", "motion": "stretches Ca–Te"}, {"frequency_cm-1": 151, "symmetry": "Bu (⊥ b)", "relative_intensity": 100, "raman_active": false, "kinetic_energy": "Ca 62%, Te 19%, Sr 17%", "motion": "stretches Ca–Te"}, {"frequency_cm-1": 160, "symmetry": "Bu (⊥ b)", "relative_intensity": 31, "raman_active": false, "kinetic_energy": "Ca 66%, Te 18%", "motion": "stretches Ca–Te"}, {"frequency_cm-1": 165, "symmetry": "Au (∥ b)", "relative_intensity": 63, "raman_active": false, "kinetic_energy": "Ca 77%, Te 20%", "motion": "stretches Ca–Te"}, {"frequency_cm-1": 189, "symmetry": "Bu (⊥ b)", "relative_intensity": 35, "raman_active": false, "kinetic_energy": "Ca 85%", "motion": "stretches Ca–Te"}, {"frequency_cm-1": 197, "symmetry": "Bu (⊥ b)", "relative_intensity": 34, "raman_active": false, "kinetic_energy": "Ca 85%", "motion": "stretches Ca–Te"}]}, "ground_state": {"method": "r²SCAN+rVV10", "program": "dft", "energy_above_hull_meV_per_atom": 35, "magnetic_order": "none"}, "notes_on_the_results": {"notes": ["The Born charges, as means over directions and each element's atoms, are 2.23 for Sr, 2.57 for Ca, 3.91 for Sn and −2.82 for Te. A line's dipole needn't follow from the mean Born charges, since their principal values run from 1.72 to 2.78 for Sr, from 1.61 to 3.29 for Ca, from 3.18 to 4.67 for Sn and from −3.59 to −2.20 for Te."]}, "run_times": {"this_property": ["r²SCAN+rVV10 finite-difference Γ-point phonons with their ground state (8 atoms, 54 k-points): 74 s on 16 vCPUs (Intel Xeon).", "r²SCAN DFPT permittivity and Born charges with their ground state (8 atoms, 54 k-points, 250-point k-mesh for the density and further k-points of its own for the field's response): 61 s on 16 vCPUs (Intel Xeon).", "Together these used 36 vCPU-minutes."]}}